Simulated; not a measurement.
{"formula": "LaBi3S6", "space_group": "P2_1/m", "property": "relaxed structure and formation energy", "method": {"name": "r²SCAN+rVV10", "program": "dft", "known_error": "On compounds with a large volume per atom in our tests, it missed measured formation enthalpies by 0.06 eV per atom and volumes by 1.7% on average. Its competing phases and elements may have used any of our builds. Put on one zero, their energies agreed within 0.13 meV per atom in nine of ten, but about one magnetic run in fifty ended in another state."}, "notes": ["A learned potential took the relaxation's first steps, and DFT finished it. No distortion of lower symmetry was looked for, except any that an order of spins or orbitals brings, so the crystal may be unstable against one.", "The values with spin–orbit coupling rest on a further run, with no atom moved. All the others leave it out. In our tests on four compounds of Pb, formation energies lay 0.12 eV per atom below measured enthalpies on average without the coupling, and 0.03 below with it.", "The hull is built from a list of measured and predicted phases of these elements, in the same method. Most of those were relaxed by a learned potential and then loosely by DFT, which in a few left the potential's cell as it was.", "Without spin–orbit coupling, which lowers free atoms of Tl, Pb, Bi and Po, the cohesive energy is too high.", "A label such as Bi1 counts that element's sites, in the structure's order.", "The formation energy is relative to double hcp La, rhombohedral Bi and orthorhombic S₈.", "Our list of phases has no other structure of this formula, so none was compared.", "Without spin–orbit coupling, the gap in r²SCAN+rVV10 of a compound of Pb, Bi or Po can be far wider than the real one, as it is in PbTe and Bi₂Te₃.", "With spin–orbit coupling a gap in r²SCAN+rVV10 is usually too narrow, so it needn't be nearer the real one than the gap without."], "structure": {"cell": {"a": 11.668, "b": 4.03, "c": 11.524, "beta": 106.64}, "sites": [["La", "2e", 0.1902, 0.25, 0.0418], ["Bi", "2e", 0.3346, 0.25, 0.4365], ["Bi", "2e", 0.5932, 0.25, 0.1546], ["Bi", "2e", 0.9818, 0.25, 0.6888], ["S", "2e", 0.1168, 0.25, 0.4721], ["S", "2e", 0.2521, 0.25, 0.8032], ["S", "2e", 0.5823, 0.25, 0.4063], ["S", "2e", 0.6097, 0.25, 0.9276], ["S", "2e", 0.7804, 0.25, 0.7535], ["S", "2e", 0.9628, 0.25, 0.1131]], "relaxed_in": "r²SCAN+rVV10", "before_relaxation": {"source": "a calculated one from the Open Quantum Materials Database", "space_group": "P2_1/m", "cell": {"a": 11.727, "b": 4.063, "c": 11.732, "beta": 107.03}, "sites": [["La", "2e", 0.1901, 0.25, 0.0409], ["Bi", "2e", 0.3355, 0.25, 0.4358], ["Bi", "2e", 0.595, 0.25, 0.1541], ["Bi", "2e", 0.9779, 0.25, 0.6947], ["S", "2e", 0.1149, 0.25, 0.4652], ["S", "2e", 0.2495, 0.25, 0.8058], ["S", "2e", 0.5836, 0.25, 0.408], ["S", "2e", 0.6092, 0.25, 0.9304], ["S", "2e", 0.7764, 0.25, 0.7571], ["S", "2e", 0.9632, 0.25, 0.109]]}}, "values": {"formation_energy_eV_per_atom": -0.977, "energy_above_hull_meV_per_atom": 3, "cohesive_energy_eV_per_atom": 4.01, "band_gap_eV": 1.64, "gap_is_direct": false, "least_direct_gap_eV": 1.66, "density_g_per_cm3": 6.13, "volume_Å3_per_atom": 25.96, "magnetic_order": "none", "formation_energy_with_spin_orbit_eV_per_atom": -0.88, "band_gap_with_spin_orbit_eV": 0.99, "least_direct_gap_with_spin_orbit_eV": 1.11, "dimensions_of_bonding": 3, "is_polar": false, "nearest_neighbours_Å": {"Bi–S": 2.66, "La–S": 2.93}, "neighbours": {"La": "8 S at 2.93 to 3.05 Å", "Bi1 and Bi2": "6 S at 2.66 to 3.05 Å", "Bi3": "7 S at 2.66 to 3.31 Å", "S1": "4 Bi (1 at 2.69, 2 at 2.76 and 1 at 3.31 Å)", "S2": "3 Bi (2 at 2.66 and 1 at 3.05 Å, the nearest two 99° apart) and 1 La at 3.04 Å", "S3": "4 Bi (2 at 2.70, 1 at 2.94 and 1 at 3.01 Å)", "S4": "3 Bi (1 at 2.68 and 2 at 3.05 Å) and 2 La at 3.03 Å", "S5": "3 Bi (1 at 2.66 and 2 at 3.00 Å) and 2 La at 3.05 Å", "S6": "3 La (2 at 2.93 and 1 at 2.99 Å) and 2 Bi at 2.97 Å"}, "lowest_mixture_of_other_formulas": [{"formula": "Bi2S3", "space_group": "Pnma", "share_of_atoms": 0.5, "formation_energy_eV_per_atom": -0.454, "structure_is_from": "the Materials Project"}, {"formula": "LaBiS3", "space_group": "P2_1/m", "share_of_atoms": 0.5, "formation_energy_eV_per_atom": -1.506, "structure_is_by_analogy": true}], "energy_above_that_mixture_meV_per_atom": 3}, "notes_on_the_results": {"notes": ["Through its 8 S, La shares faces with 2 La and 1 Bi, edges with 2 La and 6 Bi, and corners with 6 Bi. Through its 6 S, Bi1 shares edges with 1 La and 6 Bi, and corners with 2 La and 4 Bi (Bi–S–Bi 115 to 142°). Through its 6 S, Bi2 shares edges with 3 La and 4 Bi, and corners with 2 La and 5 Bi (Bi–S–Bi 115 to 130°). Through its 7 S, Bi3 shares a face with 1 La, edges with 2 La and 6 Bi, and corners with 2 La and 3 Bi.", "No moments survive from a start with parallel spins.", "The band gap is indirect, from the zone-boundary point k = (0, 0, 0.5) to the zone-boundary point k = (0.5, 0, 0). The least direct gap lies at the zone-boundary point k = (0, 0, 0.5). Here k is in the reciprocal axes of the conventional cell."]}, "run_times": {"relaxation_and_ground_state": ["The learned potential PET-MAD, first guess at the structure, which DFT may not use (20 atoms): 16 s on 4 vCPUs (AMD EPYC).", "r²SCAN+rVV10 single point (20 atoms, 18 k-points, spin-polarised): 9 s on 16 vCPUs (AMD EPYC).", "r²SCAN+rVV10 single point (20 atoms, 16 k-points): 13 s on 4 vCPUs (AMD EPYC).", "r²SCAN+rVV10 relaxation, 2 runs (20 atoms): 17 s (18 k-points, 9 steps) and 34 s (84 k-points, 2 steps) on 16 vCPUs.", "r²SCAN+rVV10 single point with band energies, 2 runs (20 atoms, 18 k-points): 11 s (bands at 34 k-points) and 18 s (bands at 67 k-points) on 16 vCPUs (AMD EPYC).", "r²SCAN+rVV10+SOC single point with band energies, 2 runs (20 atoms, 16 k-points): 20 s (with a search for the band edges over many further k-points) and 22 s (bands at 12 k-points) on 16 vCPUs (AMD EPYC).", "Together these used 37 vCPU-minutes."]}}